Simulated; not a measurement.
{"formula": "Sn2Ta2O7", "space_group": "Fd-3m", "property": "relaxed structure and ground state", "method": {"name": "BLYP", "program": "dft", "in_general": "The crystal is relaxed with density functional theory in a plane-wave PAW code, using BLYP, a GGA functional, with spin. DFT starts from a learned potential's guess (PET-MAD or PET-OMat) where that lies near the starting structure, and from the starting structure too where the guess goes far. A few collinear magnetic orders are tried wherever a moment survives, and the relaxation keeps the starting symmetry unless such an order lowers it. All this is at 0 K, for perfectly ordered crystals, without zero-point energy, spin–orbit coupling, a Hubbard U or long-range dispersion forces."}, "structure": {"origin_choice": 2, "cell": {"a": 10.827}, "sites": [["Sn", "16c", 0, 0, 0], ["Ta", "16d", 0.5, 0.5, 0.5], ["O", "8a", 0.125, 0.125, 0.125], ["O", "48f", 0.4392, 0.125, 0.125]], "relaxed_in": "BLYP", "starting_structure": "a calculated one from the Materials Project", "before_relaxation": {"space_group": "Fd-3m", "origin_choice": 2, "cell": {"a": 10.729}, "sites": [["Sn", "16c", 0, 0, 0], ["Ta", "16d", 0.5, 0.5, 0.5], ["O", "8a", 0.125, 0.125, 0.125], ["O", "48f", 0.438, 0.125, 0.125]]}}, "values": {"volume_Å3_per_atom": 14.42, "density_g_per_cm3": 7.45, "formation_energy_eV_per_atom": -2.333, "band_gap_eV": 1.59, "least_direct_gap_eV": 1.72, "magnetic_order": "none"}, "notes_on_the_results": {"notes": ["Relaxed Sn₂Ta₂O₇: space group Fd-3m, 22 atoms in the primitive cell, 14.42 Å³ per atom, 7.45 g/cm³", "Neighbours: Sn has 8 O (2 at 2.34 and 6 at 2.80 Å, the nearest two 180° apart). Ta has 6 O at 2.02 Å [TaO₆ octahedron]. O1 has 4 Sn at 2.34 Å. O2 has 2 Ta at 2.02 Å (142° apart) and 2 Sn at 2.80 Å. The shortest Sn–Sn distance is 3.83 Å, Sn–Ta 3.83 Å and Ta–Ta 3.83 Å.", "Formation energy: −2.333 eV per atom, from grey Sn (space group Fd-3m), bcc Ta (space group Im-3m) and O₂ molecules.", "Magnetism: no moments survive from a start with parallel spins.", "Band gap (BLYP): 1.59 eV, indirect, from L to Γ. The least direct gap is 1.72 eV, at L."]}, "run_times": {"this_calculation": ["BLYP single point, 2 runs (22 atoms): 5 s (5×5×5 k-mesh) and 12 s (3×3×3 k-mesh, spin-polarised) on 4 vCPUs.", "BLYP relaxation (22 atoms, 3×3×3 k-mesh, 5 steps): 7 s on 4 vCPUs (AMD EPYC).", "BLYP single point with band energies, 2 runs (22 atoms, 3×3×3 k-mesh): 9 s (bands at 21 k-points) and 11 s (bands at 8 k-points) on 4 vCPUs (Intel Xeon).", "Together these used 2.9 vCPU-minutes."]}}